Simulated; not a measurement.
{"formula": "YCuHfS4", "space_group": "Imma", "property": "infrared spectrum", "method": {"name": "r²SCAN, from the harmonic vibrations at Γ and the Born charges", "program": "dft", "known_error": "In our tests of r²SCAN on 200 measured infrared and Raman lines of 41 crystals, half of the frequencies were within 1.6% and nine in ten within 7%, soft ones worst, but no intensity was compared with a measurement."}, "notes": ["By symmetry, the optical modes are 5Ag + 2B1g + 4B2g + 4B3g, seen in Raman spectra alone; 8B1u + 6B2u + 6B3u, seen in infrared spectra alone; and 4Au, seen in neither.", "Only a few kinds of bond are examined in naming a mode's motion, so it may also stretch others.", "The lines are at their harmonic, transverse frequencies. Stability away from Γ wasn't calculated. Intensities are areas, averaged over directions and for a mole of the formula as it's written. A relative one has the largest as 100, and is null where symmetry forbids the line. Brackets give the direction of the field that is absorbed. Only the main shares of the kinetic energy are given.", "The values leave out spin–orbit coupling.", "The remaining notes are on the crystal's structure and ground state.", "r²SCAN puts Cu's and Ag's filled d levels too high, so such a compound's gap is typically 0.6 to 1.1 eV too narrow, and can close."], "caution": "Some of these results are doubtful; see the notes after them.", "values": {"infrared_active_lines": 20, "strongest_line_cm-1": null}, "structure": {"cell": {"a": 7.431, "b": 7.594, "c": 10.681}, "sites": [["Y", "4a", 0, 0, 0], ["Cu", "4e", 0, 0.25, 0.6212], ["Hf", "4c", 0.25, 0.25, 0.25], ["S", "8h", 0, 0.0138, 0.2552], ["S", "8i", 0.244, 0.25, 0.4873]], "relaxed_in": "r²SCAN", "starting_structure": "a calculated one from the Alexandria database"}, "ground_state": {"method": "r²SCAN", "program": "dft", "energy_above_hull_meV_per_atom": 10, "magnetic_order": "none"}, "notes_on_the_results": {"notes": ["In r²SCAN the least direct gap is only 0.27 eV, under our limit of 0.3 eV, below which the response to a field may not be converged. So the spectrum's numbers are only as calculated, and none but the number of lines counts as a value.", "The second strongest line, at 194 cm⁻¹, is 85% as strong as the strongest, so a small error could make them change places.", "The Born charges, as means over directions and each element's atoms, are 3.82 for Y, 0.99 for Cu, 5.30 for Hf and −2.53 for S. A line's dipole needn't follow from the mean Born charges, since their principal values run from 2.53 to 5.22 for Y, from 4.12 to 6.26 for Hf and from −3.17 to −1.96 for S."]}, "run_times": {"this_property": ["r²SCAN DFPT Γ-point phonons, permittivity and Born charges with their ground state (14 atoms, 5×5×5 k-mesh, further k-points of its own for the field's response): 3.2 min on 16 vCPUs (Intel Xeon)."]}}